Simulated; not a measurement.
{"formula": "MoZn6", "space_group": "Fm-3m", "property": "surface energy and work function", "of": {"face": "(1 1 0)", "termination": "half a plane of Zn, with MoZn2 at 1.35 Å beneath it as cut"}, "method": {"name": "r²SCAN on a slab", "program": "dft", "known_error": "In our r²SCAN tests on four faces of Fe and Ni, work functions were 0.25 to 1.0 eV too low, and Fe's mean surface energy matched measurement; other magnets' are untested."}, "notes": ["The slab was started in the crystal's magnetic order, and no other was tried at the face.", "The surface stress is rough: in our test on one face of a metal, it went from 0.8 to 1.9 N/m with the mesh and the thickness.", "The cut leaves half of one plane on each side, and a face that ends in a whole plane can have very different values.", "The cut breaks 29.2 Zn–Zn (2.69 Å) and 14.6 Mo–Zn (2.69 Å) bonds per nm², for the two new faces together.", "The slab is bare and stoichiometric. A learned potential (PET-OMat) chose its cut and starting positions, from which r²SCAN relaxed it. A reconstruction may have been missed, and no other thickness was tried."], "caution": "The crystal's structure or ground state is in some doubt; see the notes after the results.", "structure": {"cell": {"a": 7.62}, "sites": [["Mo", "4a", 0, 0, 0], ["Zn", "24d", 0, 0.25, 0.25]], "relaxed_in": "r²SCAN", "starting_structure": "a calculated one from the Materials Project", "slab": {"atoms": 28, "thickness_A": 10.8, "surface_cell": {"a": 5.39, "b": 7.62, "gamma": 90.0}}}, "values": {"surface_energy_J_per_m2": 1.56, "work_function_eV": 4.28, "tensile_surface_stress_averaged_over_directions_N_per_m": 0.5, "outer_atoms_move_out_from_slab_middle_A": {"Zn": -0.14}}, "ground_state": {"method": "r²SCAN", "program": "dft", "energy_above_hull_meV_per_atom": 4, "magnetic_order": "ferromagnetic"}, "notes_on_the_results": {"notes": ["Another cut of this face gives 1.58 J/m², as the mean of its two sides.", "The remaining notes are on the crystal's structure and ground state.", "DFT often gives a metal weak moments that the real one lacks, so this one's may not be real."]}, "run_times": {"this_property": ["The learned potential PET-OMat, first guess at the structure, which DFT may not use (7 atoms): 7 s on 4 vCPUs (Intel Xeon).", "The learned potential PET-OMat, screening and relaxations of candidate slabs, 3 runs (at most 96 atoms): from 45 s (1 face) to 2.3 min (7 faces) on 16 vCPUs (AMD EPYC), summing to 3.9 min.", "r²SCAN relaxation in a fixed cell, 5 runs (spin-polarised, cell with vacuum, 4 steps): from 37 s (21 atoms, 49 k-points) to 92 s (28 atoms, 35 k-points) on 16 vCPUs (AMD EPYC), summing to 4.8 min.", "r²SCAN single point, 5 runs: from 33 s (28 atoms, 88 k-points, cell with vacuum) to 2.5 min (28 atoms, 88 k-points, spin-polarised, cell with vacuum) on 16 vCPUs (AMD EPYC), summing to 5.3 min.", "r²SCAN single point, 3 runs (7 atoms): from 75 s (1,815 k-points, spin-polarised) to 95 s (2,178 k-points, spin-polarised) on 4 vCPUs (AMD EPYC), summing to 4.1 min.", "Together these used 4.0 vCPU-hours.", "These runs were for 4 cuts of its faces together."]}}